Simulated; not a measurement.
{"formula": "SrZnNi(PO4)2", "space_group": "P-1", "property": "lattice thermal conductivity", "of": {"temperature_K": 600}, "method": {"name": "the phonons' Boltzmann equation with three-phonon, four-phonon and isotope scattering but none by spins, and wave-like tunnelling between branches, on forces from r²SCAN+U", "program": "The DFT code, phono3py 4.13 and FourPhonon 1.3, with our own scripts for the force constants", "known_error": "In our test of r²SCAN near 300 K on 7 crystals with such strongly damped phonons, it was typically a factor of 1.4 from the measured value, and mostly too low. None of those was a metal or a magnet, or held hydrogen."}, "notes": ["The crystal is taken as perfectly ordered, and any mixing of its elements on one kind of site, as in a solid solution, would usually lower the conductivity, and greatly if their masses differ widely.", "The conductivity is a mean over directions, for the perfect lattice as it is at 0 K, whether or not that survives to this temperature.", "The force constants were fitted to the forces in 70 randomly displaced supercells, with Born charges found by perturbation theory with PBEsol+U, on the crystal as relaxed in that, with a U of 6.2 eV on Ni.", "The forces are those of the antiferromagnetic state that was calculated, at 0 K. Heat that the spins carry is left out, and so is their scattering of phonons. That scattering would lower the lattice's part, above all where the spins are disordered. In our test at 300 K, MnF₂, MnO and MnTe, and NiO and Fe₂O₃ with a U, came out at 0.7 to 1.4 times their measured conductivities, but Cr₂O₃ at 3.4 times.", "The strongest bonds set the cubic forces' share, which says little of a loosely held atom.", "The carriers' medians are weighted by the heat that each mode carries, and that of the free path needn't be the product of the other two. These medians follow whichever modes still carry the heat, so more scattering can raise them.", "Branches are counted from the lowest at each wavevector.", "The phonons' mesh has 245 wavevectors, and a listed mode's share of the heat is that of all its equivalent wavevectors together. The modes nearest Γ also stand for the longer waves that the mesh misses, so their shares, and those of the lowest frequencies, depend on the mesh. The four-phonon rates are sampled at random, so the lifetime and share of a mode that is scattered mostly that way can be far off.", "Tunnelling between branches is in the conductivity, and is left out of the shares of the heat and of the medians.", "The grains' walls are taken to scatter every phonon. The values by axis within one grain have the bulk crystal's tunnelling.", "An element's sites are numbered in the order in which the structure lists them.", "The heat capacity and the diffusivity too are the vibrations' alone.", "Wavevectors q are in the reciprocal axes of the conventional cell.", "The remaining notes are on the crystal's structure and ground state.", "In our tests on oxides of divalent Mn or Ni, the gap in r²SCAN with a U was mostly too narrow, by up to 1.8 eV.", "r²SCAN+U can choose the wrong magnetic order, or give one to a crystal that really has none."], "caution": "Some of these results are doubtful; see the notes after them.", "values": {"conductivity_W_per_m_K": 1.6, "conductivity_by_axis_W_per_m_K": {"a": 1.8, "b": 1.5, "c": 1.5}, "principal_conductivities_W_per_m_K": [1.4, 1.6, 1.9], "isotopically_pure_conductivity_W_per_m_K": 1.6, "conductivity_in_100_nm_grains_W_per_m_K": 1.4, "conductivity_by_axis_within_one_100_nm_grain_W_per_m_K": {"a": 1.6, "b": 1.3, "c": 1.3}, "frequency_below_which_heat_is_carried_in_100_nm_grains_cm-1": {"50%": 60, "90%": 186}, "percent_of_heat_by_the_lowest_three_branches_in_100_nm_grains": 70, "lattice_thermal_diffusivity_mm2_per_s": 0.52, "isochoric_heat_capacity_MJ_per_m3_K": 3.09, "heat_carriers": {"median_free_path_nm": 14, "median_speed_km_per_s": 3.0, "median_lifetime_ps": 4.0, "percent_of_heat_capacity_that_carries_half_the_heat": 0.33}, "frequency_below_which_heat_is_carried_cm-1": {"50%": 52, "90%": 160}, "percent_of_heat_by_frequency_cm-1": {"0 to 50": 49, "50 to 100": 32, "100 to 150": 9, "150 to 200": 3, "200 to 250": 1, "250 to 300": 1, "300 to 350": 1, "over 350": 4}, "percent_of_heat_by_branch": {"1": 25, "2": 31, "3": 19, "4": 3, "5": 2, "6": 2, "7 to 78": 19}, "modes_that_carry_the_most_heat": [{"branch": 2, "at": "q = (0, 1/7, −1/5)", "equivalent_wavevectors": 2, "frequency_cm-1": 27, "speed_km_per_s": 3.1, "lifetime_ps": 24, "percent_of_heat": 4.0}, {"branch": 3, "at": "q = (1/7, 0, 0)", "equivalent_wavevectors": 2, "frequency_cm-1": 63, "speed_km_per_s": 6.2, "lifetime_ps": 4.1, "percent_of_heat": 3.4}, {"branch": 2, "at": "q = (1/7, 0, 0)", "equivalent_wavevectors": 2, "frequency_cm-1": 32, "speed_km_per_s": 3.4, "lifetime_ps": 14, "percent_of_heat": 3.2}, {"branch": 3, "at": "q = (0, 0, 1/5)", "equivalent_wavevectors": 2, "frequency_cm-1": 46, "speed_km_per_s": 5.5, "lifetime_ps": 6.2, "percent_of_heat": 3.2}, {"branch": 2, "at": "q = (0, 1/7, 0)", "equivalent_wavevectors": 2, "frequency_cm-1": 27, "speed_km_per_s": 3.5, "lifetime_ps": 16, "percent_of_heat": 3.2}, {"branch": 3, "at": "q = (0, 1/7, 0)", "equivalent_wavevectors": 2, "frequency_cm-1": 41, "speed_km_per_s": 5.5, "lifetime_ps": 6.6, "percent_of_heat": 3.2}, {"branch": 1, "at": "q = (1/7, 0, 0)", "equivalent_wavevectors": 2, "frequency_cm-1": 28, "speed_km_per_s": 2.9, "lifetime_ps": 15, "percent_of_heat": 2.5}, {"branch": 3, "at": "q = (1/7, −1/7, 0)", "equivalent_wavevectors": 2, "frequency_cm-1": 63, "speed_km_per_s": 5.4, "lifetime_ps": 4.6, "percent_of_heat": 2.5}], "heat_capacity_weighted_anharmonic_linewidth_percent_of_frequency": 5.4, "cubic_forces_at_classical_thermal_displacements_percent_of_harmonic": 20, "four_phonon_percent_of_heat_carrying_phonons_scattering": 19, "tunnelling_percent_of_conductivity": 33}, "structure": {"cell": {"a": 5.419, "b": 6.842, "c": 9.264, "alpha": 110.65, "beta": 101.73, "gamma": 97.95}, "sites": [["Sr", "2i", 0.2551, 0.2016, 0.4491], ["Zn", "2i", 0.4866, 0.3859, 0.144], ["Ni", "2i", 0.1381, 0.8534, 0.0607], ["P", "2i", 0.1003, 0.5758, 0.2636], ["P", "2i", 0.343, 0.0223, 0.8017], ["O", "2i", 0.122, 0.4096, 0.1017], ["O", "2i", 0.1211, 0.9523, 0.8686], ["O", "2i", 0.1591, 0.8005, 0.263], ["O", "2i", 0.1721, 0.4734, 0.7126], ["O", "2i", 0.2394, 0.9993, 0.6312], ["O", "2i", 0.3043, 0.5525, 0.3937], ["O", "2i", 0.451, 0.1171, 0.1936], ["O", "2i", 0.5015, 0.2526, 0.92]], "relaxed_in": "r²SCAN+U (U = 2.4 eV on Ni)", "starting_structure": "a calculated one from the Open Quantum Materials Database"}, "ground_state": {"method": "r²SCAN+U", "program": "dft", "energy_above_hull_meV_per_atom": 3, "magnetic_order": "antiferromagnetic"}, "notes_on_the_results": {"notes": ["The direction of the lowest principal value lies 32° from the normal to a and c.", "The conductivity would be 19% higher without four-phonon scattering, and unchanged in the relaxation-time approximation.", "Our own correction for the longest sound waves, which phono3py's mesh samples poorly, gives 14% of the conductivity.", "Tunnelling isn't calculated again for the mean values without four-phonon scattering, with one isotope of each element and in grains, but is held at 0.53 W/(m K).", "By the fitted force constants, the lowest optical mode at Γ is 73 cm⁻¹, with 50% of its kinetic energy on Sr, 26% on O (10% on O6) and 16% on Zn; and the lowest mode of the waves that double the cell, at q = (0, 0, 1/2), is 54 cm⁻¹, moving the atoms mostly along a, with 39% of its kinetic energy on O, 24% on Zn, 21% on Ni and 13% on P.", "At 600 K its phonons are strongly damped. Heat then also shifts their frequencies, which is left out, and can change the value by a third or more.", "A separate calculation of its harmonic spectrum, by frozen waves, found no imaginary mode at its own wavevectors."]}, "run_times": {"this_property": ["Drawing of randomly displaced supercells: 8 s on 4 vCPUs (Intel Xeon).", "r²SCAN+U single point, 74 runs (spin-polarised): from 26 s (156 atoms, 1 k-point) to 4.0 min (260 atoms, 4 k-points) on 16 vCPUs (AMD EPYC), summing to 1.7 h.", "PBEsol+U single point, 2 runs (52 atoms, spin-polarised): 27 s (24 k-points) and 50 s (72 k-points) on 16 vCPUs (AMD EPYC).", "PBEsol+U relaxation (52 atoms, 24 k-points, spin-polarised, 5 steps): 27 s on 16 vCPUs (AMD EPYC).", "PBEsol+U single point with band energies, 2 runs (52 atoms, 72 k-points, spin-polarised): 89 s (bands at 37 k-points) and 2.3 min (bands at 85 k-points) on 16 vCPUs (AMD EPYC).", "PBEsol+U DFPT permittivity and Born charges with their ground state (52 atoms, 24 k-points, 64-point k-mesh for the field's response in a reduced basis, spin-polarised): 14 min on 32 vCPUs (AMD EPYC).", "phono3py and FourPhonon, phonon Boltzmann transport with three-phonon scattering and randomly sampled four-phonon processes, after a fit of force constants to given forces (26 atoms, 245 three-phonon q-points): 20 min on 16 vCPUs (AMD EPYC).", "Together these used 42 vCPU-hours."]}}